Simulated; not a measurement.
{"material": "amorphous SiO₂/largely crystalline HfO₂ with an oxide layer of 50% C and 50% Sr", "family": "dipole layers between amorphous silica and largely crystalline hafnia", "design": {"dopant": "C", "codopant": "Sr", "share": 50}, "added_cations_1e14_per_cm2": {"C": 3.63, "Sr": 3.63}, "method": "Learned potentials made this structure. NEP89 quenched the two films, and PET-MAD relaxed them, and then, with every mass set to 25 u, melted the middle of the stack at 5000 K, held it at 3200 K for 4.5 ps, cooled it to 1400 K in 9 ps and then to 100 K, and relaxed it. r²SCAN at 500 eV (PAW, Γ point, dipole correction) then relaxed it for up to 12 steps, towards 0.12 eV/Å. Atoms tagged 0 stayed where the potentials put them, and those tagged 2 moved as one body. The undoped stacks' and crystalline oxides' values were calculated beforehand in the DFT code, with the same PAW files. A threshold shift is the vacuum step of a blank, which is the same stack with a layer of HfO₂, less this stack's. In trials with C alone, no chain of bonds joined the silica to the hafnia in 12 of 16 cells. The shift of such a cell is that of two separate faces with the oxide between them, and not of a bonded gate stack. About half of the carbon was free CO₂.", "check_against_measurements": "This method missed its check: for six elements, differences between mean shifts were 0.32 V off, where 0.25 was allowed and predicting no change gives 0.44. That supports a large change's direction, and not its size. The other quantities are unchecked. No measured shift was compared for C. Measured with Sr alone, in other stacks: the most negative of five caps of unknown dose (Kirsch et al., Applied Physics Letters, 2008), whose shifts were 0.25 to 0.6 V in size (Sivasubramani et al., VLSI Symposium 2007).", "limits": "There is no silicon channel, gate metal or fixed charge, and the layer was put at the interface by hand. The potentials have no explicit long-range electrostatics. PET-MAD's energies favour large dipoles more than r²SCAN's do, so it probably exaggerates differences between layers. The slab's free faces can set its gap. The melt's height is fixed by an assumed volume for each oxide, which the added thickness mostly repeats.", "note": "This is one small glass. Its step scatters from glass to glass by 0.6 to 1.2 V, depending on the layer, so only the mean of many is a prediction. A state's shares are as the DFT code divides it among the atoms, and another division would give other shares.", "zero_of_the_shifts": "The blank only adds HfO₂ to HfO₂, which should shift nothing, yet its vacuum step lies 0.26 ± 0.05 V from that of the stack with no layer, for an unknown cause. So the zero of these shifts is unsure by about that much, and those from the blank were mostly more negative than the measured ones.", "threshold_shift_of_all_cells_V": {"mean": -0.908, "standard_error": 0.102, "cells": 125, "mean_from_the_stack_with_no_layer": -0.639}, "r2SCAN": {"vacuum_step_hafnia_less_silica_eV": -2.003, "slab_gap_eV": 3.355, "highest_filled_state_shares": {"O": 0.94, "Si": 0.05, "Hf": 0.0, "C": 0.0, "Sr": 0.01}, "lowest_empty_state_shares": {"O": 0.39, "Si": 0.0, "Hf": 0.6, "C": 0.01, "Sr": 0.0}, "threshold_shift_V": 1.206, "largest_force_left_eV_per_angstrom": 0.243, "dopants": {"C": {"effective_coordination_number": 2.61, "oxygen_bond_angstrom": 1.245, "share_of_its_oxygens_on_Si": 0.09, "share_of_its_oxygens_on_Hf": 0.55}, "Sr": {"effective_coordination_number": 6.26, "oxygen_bond_angstrom": 2.585, "share_of_its_oxygens_on_Si": 0.27, "share_of_its_oxygens_on_Hf": 0.64}}, "Si_O_Si_bridges": 46, "oxygens_on_one_Si": 4, "O_O_bonds": 0}, "structure_from_the_learned_potentials": {"cell_angstrom": [10.5, 10.5, 30.0], "elements": "O Si O O Si O O O Si O O O Si Si O O Si O O Si Si Si O O O O O O O Si Si O O Si O Si Si O Si O O O O O O O Si O O Si O Si O Si O Si O O O Si O O O Si O O Si Si O O O O O O Hf O O Hf O Hf O Hf O O Hf O O O O O O Hf O O Hf Hf O O Hf O Hf O O O O O O Hf Hf Hf O Hf O Hf Hf O Hf O O O O Hf O O O Hf Hf O O Hf O O O Hf O O Hf O O O Hf O O O O C O Sr O Sr O O Sr C O C C O O O O O Sr O", "tags": "11101001111001111000000001101101110011010000100011111010011010010000101122212222121121212211212111112211211111222112112211221221122212111222122111111111111111111111", "positions_angstrom": [[9.609, 9.103, 10.589], [0.712, 0.666, 12.082], [5.973, 6.188, 9.295], [5.727, 4.44, 7.546], [4.295, 8.109, 11.976], [9.86, 3.636, 6.146], [4.069, 10.345, 7.885], [5.753, 8.023, 12.632], [0.122, 2.813, 14.134], [6.914, 3.94, 9.954], [3.372, 7.129, 12.998], [3.89, 1.062, 5.543], [5.192, 7.603, 6.331], [6.212, 1.146, 11.08], [0.94, 5.088, 10.515], [3.169, 5.833, 9.367], [1.605, 6.234, 9.556], [2.062, 2.992, 5.895], [9.553, 6.292, 6.304], [6.739, 4.906, 8.704], [4.602, 10.347, 6.34], [10.162, 10.208, 6.772], [0.714, 2.523, 8.083], [4.682, 3.587, 5.458], [3.867, 2.398, 7.801], [8.184, 8.911, 13.143], [2.228, 1.149, 12.458], [0.279, 1.008, 5.975], [9.006, 2.441, 9.432], [8.435, 8.572, 9.599], [3.622, 2.554, 6.182], [1.369, 7.682, 10.321], [4.899, 1.426, 12.022], [7.108, 8.723, 12.028], [6.201, 0.14, 6.507], [4.479, 6.776, 9.174], [0.22, 8.215, 11.384], [0.442, 1.161, 10.55], [4.22, 1.172, 8.827], [3.233, 0.891, 10.081], [7.399, 4.626, 5.57], [4.439, 8.884, 5.633], [8.222, 4.952, 8.018], [5.248, 6.187, 5.536], [5.694, 1.359, 9.526], [1.017, 6.368, 8.012], [5.783, 4.693, 5.954], [9.318, 7.638, 8.64], [10.314, 6.754, 12.12], [10.476, 5.086, 11.854], [3.654, 9.578, 12.118], [3.525, 0.638, 11.674], [10.288, 1.519, 13.107], [8.778, 4.847, 6.471], [6.638, 10.131, 11.321], [7.301, 9.563, 7.01], [8.658, 9.953, 6.231], [3.58, 5.736, 14.761], [0.752, 9.486, 12.326], [10.303, 7.266, 7.396], [7.454, 2.096, 11.524], [10.142, 0.188, 8.326], [4.367, 7.405, 7.701], [8.198, 3.221, 10.607], [7.586, 9.566, 8.613], [0.325, 8.695, 6.742], [10.347, 1.604, 9.094], [0.586, 2.57, 6.467], [9.104, 4.315, 11.382], [6.732, 8.081, 6.608], [7.482, 7.847, 10.677], [4.335, 7.822, 10.398], [8.739, 9.617, 22.527], [5.24, 6.895, 22.726], [1.74, 8.369, 24.112], [3.256, 3.045, 20.255], [3.482, 1.973, 24.536], [10.486, 0.532, 23.006], [5.233, 4.365, 22.53], [10.486, 5.781, 23.013], [6.983, 5.094, 20.714], [5.242, 8.368, 24.117], [9.369, 3.176, 15.047], [4.655, 5.321, 18.728], [6.988, 0.531, 23.013], [8.269, 0.262, 18.934], [6.985, 1.97, 24.541], [7.194, 0.746, 20.781], [10.49, 9.664, 24.479], [1.738, 6.894, 22.724], [10.443, 5.595, 20.822], [8.924, 4.146, 20.413], [1.736, 1.645, 22.72], [0.003, 10.353, 20.809], [8.734, 3.117, 24.117], [5.114, 4.259, 20.376], [6.873, 8.556, 20.632], [9.192, 7.116, 16.977], [1.827, 9.804, 20.171], [4.275, 5.051, 12.718], [1.734, 3.116, 24.113], [6.993, 9.664, 24.489], [1.323, 2.22, 15.122], [6.426, 2.645, 14.627], [3.489, 7.224, 24.536], [3.53, 0.404, 20.792], [3.339, 8.385, 20.664], [3.911, 1.765, 18.824], [3.244, 6.866, 19.249], [1.81, 0.663, 16.318], [10.486, 1.97, 24.537], [3.487, 5.781, 23.011], [8.738, 6.895, 22.725], [5.076, 9.386, 20.369], [1.635, 4.15, 20.489], [8.736, 1.648, 22.724], [4.703, 8.909, 17.119], [1.451, 8.048, 19.076], [3.492, 9.667, 24.488], [10.491, 7.222, 24.54], [0.072, 3.0, 20.412], [8.664, 9.327, 20.448], [5.245, 9.615, 22.531], [5.238, 1.644, 22.727], [3.449, 5.59, 20.93], [8.74, 8.368, 24.114], [6.987, 5.78, 23.014], [1.766, 5.368, 18.884], [4.913, 10.442, 18.55], [3.487, 0.531, 23.01], [6.977, 4.413, 24.491], [1.744, 9.616, 22.526], [5.598, 2.679, 19.349], [5.234, 3.119, 24.116], [0.692, 6.305, 16.67], [3.706, 2.999, 17.242], [0.01, 6.487, 18.713], [8.728, 4.367, 22.533], [6.991, 7.221, 24.542], [1.734, 4.366, 22.53], [4.272, 4.934, 16.731], [10.479, 4.413, 24.487], [3.482, 4.416, 24.488], [3.579, 7.072, 17.087], [8.096, 2.391, 19.506], [10.136, 6.836, 16.119], [6.45, 8.604, 16.519], [7.058, 6.72, 18.332], [3.363, 9.94, 15.954], [2.007, 7.906, 15.032], [2.079, 0.566, 18.442], [5.016, 7.934, 18.934], [8.596, 9.197, 15.332], [7.841, 1.181, 19.729], [9.217, 7.772, 19.506], [3.81, 5.84, 13.484], [6.668, 3.557, 13.936], [9.052, 4.968, 18.606], [0.511, 9.884, 15.928], [0.5, 4.169, 13.126], [10.091, 7.164, 14.923], [6.91, 4.478, 13.291], [7.975, 3.371, 16.831], [6.134, 4.945, 16.538]]}, "structure_after_r2SCAN": {"cell_angstrom": [10.5, 10.5, 30.0], "elements": "O Si O O Si O O O Si O O O Si Si O O Si O O Si Si Si O O O O O O O Si Si O O Si O Si Si O Si O O O O O O O Si O O Si O Si O Si O Si O O O Si O O O Si O O Si Si O O O O O O Hf O O Hf O Hf O Hf O O Hf O O O O O O Hf O O Hf Hf O O Hf O Hf O O O O O O Hf Hf Hf O Hf O Hf Hf O Hf O O O O Hf O O O Hf Hf O O Hf O O O Hf O O Hf O O O Hf O O O O C O Sr O Sr O O Sr C O C C O O O O O Sr O", "tags": "11101001111001111000000001101101110011010000100011111010011010010000101122212222121121212211212111112211211111222112112211221221122212111222122111111111111111111111", "positions_angstrom": [[9.602, 9.229, 10.529], [0.771, 0.8, 12.045], [5.965, 6.171, 9.332], [5.727, 4.44, 7.546], [4.314, 8.244, 11.813], [9.86, 3.636, 6.146], [4.069, 10.345, 7.885], [5.713, 8.055, 12.573], [0.023, 3.085, 13.987], [6.837, 3.861, 9.894], [3.238, 7.289, 12.641], [3.89, 1.062, 5.543], [5.192, 7.603, 6.331], [6.218, 1.186, 11.048], [0.872, 5.188, 10.464], [3.16, 5.886, 9.442], [1.597, 6.316, 9.551], [2.062, 2.992, 5.895], [9.553, 6.292, 6.304], [6.739, 4.906, 8.704], [4.602, 10.347, 6.34], [10.162, 10.208, 6.772], [0.714, 2.523, 8.083], [4.682, 3.587, 5.458], [3.867, 2.398, 7.801], [8.15, 9.09, 13.099], [2.274, 1.265, 12.492], [0.279, 1.008, 5.975], [8.989, 2.415, 9.407], [8.443, 8.593, 9.59], [3.622, 2.554, 6.182], [1.363, 7.781, 10.282], [4.932, 1.558, 12.004], [7.087, 8.784, 12.016], [6.201, 0.14, 6.507], [4.479, 6.776, 9.174], [0.206, 8.343, 11.32], [0.512, 1.278, 10.532], [4.22, 1.172, 8.827], [3.231, 0.945, 10.088], [7.399, 4.626, 5.57], [4.439, 8.884, 5.633], [8.222, 4.952, 8.018], [5.248, 6.187, 5.536], [5.696, 1.368, 9.501], [1.017, 6.368, 8.012], [5.783, 4.693, 5.954], [9.318, 7.638, 8.64], [10.166, 6.904, 11.969], [10.314, 5.264, 11.704], [3.696, 9.708, 12.122], [3.563, 0.772, 11.671], [10.328, 1.643, 13.073], [8.778, 4.847, 6.471], [6.534, 10.148, 11.281], [7.301, 9.563, 7.01], [8.658, 9.953, 6.231], [3.571, 6.277, 14.574], [0.791, 9.635, 12.229], [10.303, 7.266, 7.396], [7.494, 2.088, 11.503], [10.142, 0.188, 8.326], [4.367, 7.405, 7.701], [8.163, 3.227, 10.54], [7.586, 9.566, 8.613], [0.325, 8.695, 6.742], [10.347, 1.604, 9.094], [0.586, 2.57, 6.467], [8.993, 4.44, 11.204], [6.732, 8.081, 6.608], [7.509, 7.885, 10.693], [4.388, 7.994, 10.246], [9.116, 10.962, 22.032], [5.616, 8.239, 22.231], [2.117, 9.713, 23.617], [3.661, 4.31, 19.843], [3.858, 3.318, 24.041], [10.863, 1.877, 22.511], [5.609, 5.71, 22.035], [10.863, 7.126, 22.518], [7.364, 6.368, 20.22], [5.618, 9.712, 23.622], [9.213, 3.141, 14.893], [5.065, 6.572, 18.292], [7.364, 1.875, 22.518], [8.583, 1.605, 18.457], [7.362, 3.315, 24.046], [7.5, 2.018, 20.32], [10.866, 11.008, 23.984], [2.114, 8.239, 22.229], [10.839, 6.915, 20.324], [9.324, 5.472, 19.929], [2.113, 2.989, 22.225], [0.363, 11.618, 20.322], [9.11, 4.462, 23.622], [5.508, 5.507, 19.898], [7.274, 9.847, 20.22], [9.586, 8.357, 16.457], [2.2, 11.0, 19.757], [4.029, 5.161, 12.663], [2.111, 4.461, 23.618], [7.369, 11.009, 23.994], [1.376, 2.929, 14.87], [6.232, 3.047, 14.684], [3.866, 8.569, 24.041], [3.924, 1.668, 20.326], [3.752, 9.634, 20.198], [4.275, 2.954, 18.447], [3.647, 8.126, 18.761], [2.134, 1.52, 16.016], [10.863, 3.314, 24.042], [3.864, 7.126, 22.516], [9.115, 8.239, 22.23], [5.486, 10.634, 19.89], [2.041, 5.44, 20.002], [9.113, 2.992, 22.229], [5.147, 10.112, 16.654], [1.834, 9.276, 18.642], [3.868, 11.011, 23.992], [10.867, 8.566, 24.045], [0.464, 4.313, 19.95], [9.04, 10.612, 19.932], [5.621, 10.96, 22.036], [5.614, 2.988, 22.232], [3.835, 6.879, 20.447], [9.117, 9.713, 23.619], [7.363, 7.124, 22.519], [2.174, 6.624, 18.384], [5.339, 11.684, 18.081], [3.863, 1.875, 22.515], [7.354, 5.757, 23.996], [2.12, 10.96, 22.031], [5.986, 3.934, 18.817], [5.61, 4.463, 23.62], [1.059, 7.464, 16.217], [3.937, 4.12, 16.889], [0.385, 7.769, 18.213], [9.105, 5.712, 22.038], [7.368, 8.565, 24.046], [2.111, 5.71, 22.035], [4.559, 5.981, 16.375], [10.856, 5.757, 23.992], [3.859, 5.76, 23.993], [4.027, 8.261, 16.595], [8.464, 3.694, 19.166], [10.519, 7.992, 15.619], [6.891, 9.81, 16.072], [7.434, 7.861, 17.688], [3.753, 11.01, 15.486], [2.456, 8.889, 14.585], [2.473, 1.68, 18.069], [5.443, 9.165, 18.475], [8.976, 10.399, 14.795], [8.174, 2.481, 19.307], [9.569, 9.073, 18.967], [3.667, 6.117, 13.287], [6.49, 3.81, 13.837], [9.417, 6.233, 18.118], [0.937, 10.637, 15.691], [0.262, 4.41, 13.01], [10.499, 8.225, 14.412], [6.769, 4.587, 13.036], [8.031, 4.181, 16.601], [6.404, 5.87, 16.064]]}, "run_times": ["melt and quench of 2 cells with the learned potential PET-MAD, 64 runs (164 atoms): 3,120 to 6,365 s each on 4 vCPUs (AMD EPYC, Intel Xeon).", "r²SCAN relaxation, 126 runs (164 atoms): 110 to 1,113 s each on 16 vCPUs (AMD EPYC, Intel Xeon).", "HSE06 single point, 4 runs (164 atoms): 417 to 576 s each on 16 vCPUs (AMD EPYC)."]}